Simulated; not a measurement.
{"layers_of": "MoCp", "formula": "MoC5H5", "series": "Only the coverage changes.", "abbreviations": {"Cp": "cyclopentadienyl, C5H5"}, "face": "β-Mo₂N(001)", "about": "Part of a network of reactions for the thermal atomic layer deposition of Mo2N on itself. The slab was cut from the crystal at rev-vdW-DF2's lattice (a = 4.244, c = 7.987 Å), and is 10.3 Å thick, with its lowest 67% of atoms held and Mo and N outermost. In rev-vdW-DF2 it had the lowest surface energy of 12 endings with the film's own formula, of 8 low-index faces that aren't polar, each in its smallest cell. In rev-vdW-DF2's tests of this slab with Cl, CO and an adatom, a finer k-mesh than the energies' moved an energy of adsorption by up to 0.03 eV (1.3%), a wider cell (where the site was the same) by 0.01 eV (0.4%), and more held layers by 0.01 eV (0.6%), where the percentages are of those energies' mean size. In rev-vdW-DF2 3.5% of the bulk crystal's phonon modes are imaginary, down to 125i cm⁻¹, so it may distort, though this slab didn't. By that functional's static energies this ending would take up more N wherever the film is stable, so a lone fragment here binds to a face that would probably be partly covered. Vibrations are taken on a rigid slab, so by the reduced mass the stretch of a bond to one of its N, other than H's, can be a quarter or more too low. The film is taken to be this form of the crystal, though it may grow in another, or be amorphous.", "method": "Plane-wave PAW DFT in our DFT code. rev-vdW-DF2 made the structures and vibrations, from starts that learned potentials proposed, and r²SCAN+rVV10, optB88-vdW and RPBE are single points on those structures. optB88-vdW is close kin to rev-vdW-DF2, so their agreement shows little. RPBE has no dispersion, so it binds large fragments too weakly, to the slab and to each other. A star marks what is adsorbed. Energies are electronic, with no zero-point energy unless they say so. PET-MAD ran with D3 dispersion. The slab is Mo72N36, with its lowest 72 atoms held, in a cell of 1.08 nm² by 30 Å, with a dipole correction. Its k-mesh is 2×2 shifted for structures and 3×3 shifted for energies, which are extrapolated from a Gaussian smearing of 0.2 eV. Each energy had a search for lower electronic states. rev-vdW-DF2's also tested for a magnet, and the other methods have spin only where it found one. Each layer is the lowest that was found with every copy whole and touching the slab, and with no atom of the slab over about 1.8 Å from its site. It has to repeat with the cell, so an order that doesn't fit is missed. Copies may not come within bonding distance, of about 1.25 single bonds, except by metal, Si or B atoms, or as bare P. Nothing here tests a layer against breaking up, or against a compound of the film. The cell holds only a few copies, and some counts can't pack evenly in it. So where the binding jumps, and by how much, depends on the cell as well as on the ligand. ", "known_errors": ["Against 9 binding energies of H, O and small molecules on Ru, Rh and Ir, derived from measurements, the mean absolute error was 0.33 eV (29% of the mean size) in rev-vdW-DF2, 0.49 (43%) in r²SCAN+rVV10, 0.33 (29%) in optB88-vdW and 0.29 (25%) in RPBE. In rev-vdW-DF2, all of them were too strong. RPBE's error is mostly that of NH₃ and two alkanes, which it binds too weakly or not at all. In rev-vdW-DF2, 7 differences between them of over 0.2 eV (0.61 on average) were 25% off, and 100% had the right sign. So rev-vdW-DF2 missed our pass mark (0.2 eV and 25%, with differences under 50% off and 85% right in sign). Trends between faces are barely tested. No measured case had a halogen, a precursor or a large ligand, or was on Mo or a compound.", "Against the 7 densest layers seen in vacuum on Ru and Rh, the mean absolute error was 0.10 of a layer (17% of the mean size) in rev-vdW-DF2, 0.14 (23%) in r²SCAN+rVV10, 0.10 (17%) in optB88-vdW and 0.08 (14%) in RPBE. Ours end where one more molecule binds by under 30 kT, partly at assumed temperatures, and Cl's and Br's were 56% and 31% too dense in rev-vdW-DF2, though slow sticking may limit the measured ones. Against 2 measured falls of binding with coverage on Ru, the mean absolute error was 0.18 eV (41% of the mean size) in rev-vdW-DF2, 0.15 (34%) in r²SCAN+rVV10, 0.18 (40%) in optB88-vdW and 0.07 (16%) in RPBE. So rev-vdW-DF2 met our pass mark (20% in the layers, and 0.2 eV and 50% in the falls). No measured case was of a large ligand, or on Mo or a compound.", "For 42 random fragments and faces, a search twice as long from another seed differed by 0.010 eV a copy on average over 216 counts (4% of their mean change with coverage), and 0.24 at worst, where no atom of the slab had moved by over 0.8 Å. Where one had, it was 0.037 eV a copy on average over 69 counts (11% of their mean change with coverage), and 0.23 at worst.", "In 54 random cases with no spin in the narrower cells, VASP's r²SCAN+rVV10 gave the changes in a copy's mean energy with coverage within 0.011 eV of this program's on average (2.4% of their mean size), and 0.05 eV at worst."], "search": "At each count the learned potential PET-MAD began 80 to 96 relaxations, of ordered and random arrangements and of changes to the lowest. Another learned potential also ranked the lowest, with short anneals. DFT relaxed up to 5 of each count, and a lower one may exist.", "reaction": "Mo(solid) + 5 CH4(g) → Mo(Cp)* + 7.5 H2(g)", "how_to_read": "A further copy's energy is the mean for those added since the row before. Structures have z from the clean slab's highest atom, and leave out H. Distances between copies leave out H.", "clean_face_in_rev-vdW-DF2": {"sides_Å": [[12.0, 0.0], [-3.0, 9.0]], "repeats_of_its_smallest_cell": 6, "work_function_eV": 4.15, "highest_atoms_Å": "Mo 4.51 4.50 -2.17; Mo 7.51 1.50 -2.17; Mo -1.49 4.50 -2.17; Mo 1.51 1.50 -2.17; Mo 1.51 7.50 -2.16; Mo 7.51 7.50 -2.17; N 6.01 6.00 -2.27; N 9.01 3.00 -2.27; N 0.01 6.00 -2.27; N 3.01 3.00 -2.27; N 6.01 0.00 -2.26; N 0.01 0.00 -2.27; Mo 7.51 4.50 -2.06; Mo 10.51 1.50 -2.06; Mo 1.51 4.50 -2.06; Mo 4.51 1.50 -2.06; Mo 4.51 7.50 -2.06; Mo -1.49 7.50 -2.06; Mo 6.01 3.00 -0.35; Mo 9.01 0.00 -0.34; Mo 0.01 3.00 -0.35; Mo 3.01 0.00 -0.35; Mo 3.01 6.00 -0.34; Mo 9.01 6.00 -0.34; N 4.51 4.50 0.00; N 7.51 1.50 0.00; N -1.49 4.50 0.00; N 1.51 1.50 0.00; N 1.51 7.50 0.00; N 7.51 7.50 0.00; Mo 6.01 6.00 -0.27; Mo 9.01 3.00 -0.27; Mo 0.01 6.00 -0.27; Mo 3.01 3.00 -0.27; Mo 6.01 0.00 -0.27; Mo 0.01 0.00 -0.27"}, "layers": [{"copies": 1, "per_nm²": 0.9, "each_further_copy_eV": {"rev-vdW-DF2": 5.12, "r²SCAN+rVV10": 5.66, "optB88-vdW": 4.99, "RPBE": 6.38, "range": "1.39 eV, 25% of their mean size (0.67 eV without RPBE)", "signs": "agree"}, "in_rev-vdW-DF2": {"copies_by_their_bonds": {"Mo to 4 Mo and 1 N": 1}, "bonds_to_the_slab_Å": {"Mo–Mo": "2.78 to 2.82", "Mo–N": "1.95"}, "mean_bader_charge_e": 0.25, "work_function_eV": 3.9, "largest_move_of_a_slab_atom_Å": 0.41, "structure_Å": "Mo 7.50 1.51 1.53; C 6.41 0.93 3.52; C 6.56 2.35 3.49; C 7.96 2.65 3.54; C 8.67 1.41 3.61; C 7.72 0.36 3.60"}}, {"copies": 2, "per_nm²": 1.9, "each_further_copy_eV": {"rev-vdW-DF2": 4.54, "r²SCAN+rVV10": 5.14, "optB88-vdW": 4.53, "RPBE": 6.39, "range": "1.86 eV, 36% of their mean size (0.61 eV without RPBE)", "signs": "agree"}, "mean_of_all_copies_eV": {"rev-vdW-DF2": 4.83, "r²SCAN+rVV10": 5.4, "optB88-vdW": 4.76, "RPBE": 6.39}, "in_rev-vdW-DF2": {"copies_by_their_bonds": {"C to 1 Mo; H to 1 Mo; Mo to 4 Mo": 1, "Mo to 4 Mo and 1 N": 1}, "bonds_to_the_slab_Å": {"C–Mo": "2.46", "H–Mo": "2.16", "Mo–Mo": "2.51 to 3.06", "Mo–N": "2.00"}, "to_the_nearest_other_copy_Å": "3.06", "contacts_of_bonding_length_between_copies": {"Mo–Mo": 1}, "mean_bader_charge_e": 0.06, "work_function_eV": 3.69, "largest_move_of_a_slab_atom_Å": 0.37, "structure_Å": "Mo 1.77 4.57 1.51; C 0.02 3.26 2.23; C -0.24 4.59 2.72; C 0.78 4.91 3.66; C 1.65 3.79 3.78; C 1.19 2.76 2.91; Mo 4.82 4.50 1.60; C 4.98 3.53 3.71; C 4.74 4.92 3.91; C 5.86 5.64 3.40; C 6.80 4.69 2.90; C 6.26 3.38 3.09"}}, {"copies": 3, "per_nm²": 2.8, "each_further_copy_eV": {"rev-vdW-DF2": 4.61, "r²SCAN+rVV10": 5.2, "optB88-vdW": 4.58, "RPBE": 6.77, "range": "2.19 eV, 41% of their mean size (0.62 eV without RPBE)", "signs": "agree"}, "mean_of_all_copies_eV": {"rev-vdW-DF2": 4.76, "r²SCAN+rVV10": 5.33, "optB88-vdW": 4.7, "RPBE": 6.51}, "in_rev-vdW-DF2": {"copies_by_their_bonds": {"C to 1 Mo; H to 1 Mo; Mo to 4 Mo": 1, "C to 1 Mo; Mo to 4 Mo": 1, "Mo to 4 Mo and 1 N": 1}, "bonds_to_the_slab_Å": {"C–Mo": "2.47 to 2.49", "H–Mo": "2.17", "Mo–Mo": "2.61 to 3.03", "Mo–N": "2.04"}, "to_the_nearest_other_copy_Å": "2.93 to 2.99", "contacts_of_bonding_length_between_copies": {"Mo–Mo": 2}, "mean_bader_charge_e": 0.0, "work_function_eV": 3.55, "largest_move_of_a_slab_atom_Å": 0.38, "structure_Å": "Mo 1.44 4.32 1.52; C 1.59 6.35 2.68; C 1.87 5.36 3.66; C 0.71 4.54 3.82; C -0.30 5.01 2.94; C 0.24 6.12 2.21; Mo 1.32 10.46 1.51; C 2.28 10.04 3.65; C 1.45 11.19 3.79; C 1.95 12.22 2.95; C 3.09 11.70 2.25; C 3.31 10.34 2.71; Mo -1.61 10.33 1.65; C -1.27 9.06 3.63; C -2.26 8.38 2.87; C -3.40 9.23 2.76; C -3.11 10.44 3.45; C -1.80 10.33 4.01"}}, {"copies": 4, "per_nm²": 3.7, "each_further_copy_eV": {"rev-vdW-DF2": 5.65, "r²SCAN+rVV10": 6.23, "optB88-vdW": 5.53, "RPBE": 7.82, "range": "2.29 eV, 36% of their mean size (0.70 eV without RPBE)", "signs": "agree"}, "mean_of_all_copies_eV": {"rev-vdW-DF2": 4.98, "r²SCAN+rVV10": 5.56, "optB88-vdW": 4.91, "RPBE": 6.84}, "in_rev-vdW-DF2": {"copies_by_their_bonds": {"Mo to 4 Mo and 1 N": 2, "C to 1 Mo; H to 1 Mo; Mo to 4 Mo": 2}, "bonds_to_the_slab_Å": {"C–Mo": "2.37 to 2.44", "H–Mo": "2.06 to 2.11", "Mo–Mo": "2.57 to 2.99", "Mo–N": "2.01 to 2.05"}, "to_the_nearest_other_copy_Å": "2.81 to 3.06", "contacts_of_bonding_length_between_copies": {"Mo–Mo": 3}, "mean_bader_charge_e": 0.05, "work_function_eV": 3.5, "largest_move_of_a_slab_atom_Å": 0.35, "structure_Å": "Mo 1.41 1.58 1.70; C 1.87 2.66 3.74; C 1.19 1.47 4.08; C -0.11 1.52 3.51; C -0.25 2.77 2.85; C 0.99 3.48 2.99; Mo 1.37 10.57 1.64; C 1.81 8.50 2.69; C 1.29 9.30 3.73; C 2.16 10.40 3.93; C 3.24 10.30 3.01; C 3.01 9.12 2.22; Mo 4.66 4.74 1.66; C 4.06 6.29 3.33; C 4.12 5.03 3.98; C 5.47 4.58 3.92; C 6.24 5.55 3.25; C 5.38 6.62 2.88; Mo -1.37 7.78 1.57; C -1.12 6.65 3.70; C -1.38 5.74 2.65; C -2.69 6.04 2.11; C -3.20 7.17 2.85; C -2.25 7.50 3.84"}}, {"copies": 5, "per_nm²": 4.6, "each_further_copy_eV": {"rev-vdW-DF2": 6.56, "r²SCAN+rVV10": 7.16, "optB88-vdW": 6.55, "RPBE": 9.2, "range": "2.65 eV, 36% of their mean size (0.61 eV without RPBE)", "signs": "agree"}, "mean_of_all_copies_eV": {"rev-vdW-DF2": 5.3, "r²SCAN+rVV10": 5.88, "optB88-vdW": 5.24, "RPBE": 7.31}, "in_rev-vdW-DF2": {"copies_by_their_bonds": {"C to 1 Mo; H to 1 Mo; Mo to 4 Mo": 2, "Mo to 4 Mo and 1 N": 2, "C to 1 Mo (×2); H to 1 Mo; Mo to 4 Mo": 1}, "bonds_to_the_slab_Å": {"C–Mo": "2.44 to 2.51", "H–Mo": "2.00 to 2.11", "Mo–Mo": "2.50 to 3.02", "Mo–N": "2.01 to 2.09"}, "to_the_nearest_other_copy_Å": "2.47 to 3.03", "contacts_of_bonding_length_between_copies": {"H–Mo": 1, "Mo–Mo": 4, "C–Mo": 1}, "mean_bader_charge_e": -0.02, "work_function_eV": 3.39, "largest_move_of_a_slab_atom_Å": 0.34, "structure_Å": "Mo 7.25 4.35 1.61; C 6.78 5.71 3.58; C 7.78 4.79 3.94; C 8.90 4.97 3.08; C 8.58 6.05 2.17; C 7.24 6.50 2.50; Mo 4.74 1.38 1.60; C 4.22 3.63 4.28; C 3.51 2.43 4.47; C 2.97 2.01 3.24; C 3.32 3.01 2.23; C 4.16 3.97 2.92; Mo -1.70 1.31 1.51; C 0.33 0.74 2.12; C -0.31 0.28 3.32; C -0.73 1.41 4.06; C -0.41 2.58 3.36; C 0.24 2.21 2.13; Mo 1.20 7.39 1.65; C 1.73 6.76 3.93; C 1.32 5.62 3.20; C -0.03 5.83 2.78; C -0.45 7.11 3.27; C 0.64 7.68 3.98; Mo 7.47 1.49 1.79; C 8.45 0.26 3.60; C 7.22 -0.31 3.20; C 6.19 0.67 3.47; C 6.81 1.81 4.05; C 8.19 1.58 4.10"}}, {"copies": 6, "per_nm²": 5.6, "each_further_copy_eV": {"rev-vdW-DF2": 8.99, "r²SCAN+rVV10": 9.83, "optB88-vdW": 8.81, "RPBE": 10.91, "range": "2.10 eV, 22% of their mean size (1.02 eV without RPBE)", "signs": "agree"}, "mean_of_all_copies_eV": {"rev-vdW-DF2": 5.91, "r²SCAN+rVV10": 6.54, "optB88-vdW": 5.83, "RPBE": 7.91}, "in_rev-vdW-DF2": {"copies_by_their_bonds": {"Mo to 4 Mo": 2, "Mo to 4 Mo and 1 N": 2, "C to 1 Mo; H to 1 Mo; Mo to 4 Mo": 1, "C to 1 Mo; H to 1 Mo; Mo to 4 Mo and 1 N": 1}, "bonds_to_the_slab_Å": {"C–Mo": "2.45 to 2.54", "H–Mo": "2.07 to 2.09", "Mo–Mo": "2.67 to 3.43", "Mo–N": "2.03 to 2.07"}, "to_the_nearest_other_copy_Å": "2.39 to 2.73", "contacts_of_bonding_length_between_copies": {"Mo–Mo": 6, "H–Mo": 1, "C–Mo": 1}, "mean_bader_charge_e": 0.07, "work_function_eV": 3.96, "largest_move_of_a_slab_atom_Å": 0.24, "structure_Å": "Mo 4.45 7.30 1.75; C 4.66 7.71 5.24; C 3.93 7.69 3.97; C 2.97 8.78 4.08; C 3.15 9.42 5.28; C 4.20 8.76 6.00; Mo 1.60 4.52 1.69; C 1.51 5.52 3.87; C 0.57 4.46 3.83; C -0.39 4.76 2.83; C -0.01 5.99 2.20; C 1.16 6.47 2.87; Mo 1.37 1.81 1.76; C 3.46 1.43 2.83; C 3.09 0.27 2.09; C 1.90 -0.24 2.67; C 1.56 0.58 3.78; C 2.53 1.60 3.88; Mo 7.17 7.64 1.93; C 8.93 6.74 3.50; C 8.72 5.90 2.36; C 7.37 5.41 2.43; C 6.74 6.05 3.54; C 7.72 6.84 4.20; Mo 4.24 4.84 1.84; C 5.64 4.30 5.97; C 6.45 3.55 5.07; C 5.73 3.32 3.91; C 4.47 4.04 4.02; C 4.43 4.58 5.35; Mo 10.58 1.40 1.75; C 9.34 0.39 3.33; C 8.49 1.42 2.81; C 9.02 2.67 3.20; C 10.15 2.42 4.03; C 10.35 1.03 4.12"}}], "denser_layers": "With 7 copies PET-MAD's relaxations left no such layer: two copies came within bonding distance (19 starts); a copy broke up (12 starts); a copy rose out of contact with the slab (1 start). DFT didn't try that count. Beyond 5 in the cell further copies bind over 3.5 eV more weakly than a lone one in rev-vdW-DF2, so those rows are forced packings. A real layer may saturate well before that.", "unevenness": "In rev-vdW-DF2 these counts lie above patches of a thinner and a denser layer: 2 (0.15 eV a cell). Either the copies gather into islands, or the cell or the search missed a lower arrangement.", "whether_the_methods_agree_on_further_copies": {"margin_eV": 0.05, "on_each_member's_sign": {"agree": 6, "disagree": 0}, "on_each_pair's_order": {"agree": 13, "disagree": 1, "too_close_to_tell": 1}}, "run_times": ["a search for a fragment's layers with the learned potential PET-MAD (196 atoms): 4,233 s on 16 vCPUs (AMD EPYC).", "anneals by molecular dynamics, and relaxations with a learned potential, and not DFT, 6 runs (119 to 174 atoms): 108 to 214 s each on one shared H100.", "relaxations with a learned potential, and not DFT, 6 runs (119 to 174 atoms): 2 to 4 s each on one shared H100.", "rev-vdW-DF2 relaxation of a slab in our DFT code, 27 runs (108 to 174 atoms): 56 to 982 s each on 16 vCPUs (AMD EPYC, Intel Xeon).", "rev-vdW-DF2 single point on a slab in our DFT code, with a search for lower electronic states, 8 runs (108 to 174 atoms): 44 to 2,028 s each on 16 vCPUs (AMD EPYC, Intel Xeon).", "r²SCAN+rVV10 single point on a slab in our DFT code, with a search for lower electronic states, 7 runs (108 to 174 atoms): 206 to 695 s each on 16 vCPUs (AMD EPYC, Intel Xeon).", "optB88-vdW single point on a slab in our DFT code, with a search for lower electronic states, 7 runs (108 to 174 atoms): 103 to 271 s each on 16 vCPUs (AMD EPYC, Intel Xeon).", "RPBE single point on a slab in our DFT code, with a search for lower electronic states, 7 runs (108 to 174 atoms): 61 to 252 s each on 16 vCPUs (AMD EPYC, Intel Xeon)."]}